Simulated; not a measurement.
{"formula": "CoNi7", "space_group": "Fm-3m", "property": "relaxed structure and formation energy", "method": {"name": "r²SCAN", "program": "dft", "known_error": "On magnetic metals in our tests, it missed measured formation enthalpies by 0.08 eV per atom and volumes by 2% on average. Its competing phases and elements may have used one too. Put on one zero, their energies agreed within 0.13 meV per atom in nine of ten, but about one magnetic run in fifty ended in another state."}, "notes": ["A learned potential took the relaxation's first steps, and DFT finished it. No distortion of lower symmetry was looked for, except any that an order of spins or orbitals brings, so the crystal may be unstable against one.", "The hull is built from a list of measured and predicted phases of these elements, in the same method. Most of those were relaxed by a learned potential and then loosely by DFT, which in a few left the potential's cell as it was.", "In our tests the cohesive energies of 22 transition metals missed by 0.4 eV per atom on average, and a compound carries its elements' errors in proportion.", "The states at the Fermi level are averaged over about 0.1 eV.", "A label such as Ni1 counts that element's sites, in the structure's order.", "The formation energy is relative to ferromagnetic fcc Co (lower in r²SCAN than its usual form) and ferromagnetic fcc Ni.", "r²SCAN puts the magnetic metals Cr, Fe and Co too low in energy beside many of their compounds, so one that has been made can seem unstable, most of all where that element is among its competing phases. In our tests, the formation energies of CoSb, Co₂P, Zr₂Co, HfCo₂, FeGe, FeSi and Cr₃Si lay about 0.1 to 0.2 eV per atom above measured ones, but those of Pt's alloys with Cr or Fe (CrPt₃, FePt, FePt₃ and Fe₃Pt) lay about as far below.", "r²SCAN can give a metal moments that are too large, or that the real one lacks, and can choose the wrong order."], "values": {"formation_energy_eV_per_atom": 0.004, "energy_above_hull_meV_per_atom": 11, "cohesive_energy_eV_per_atom": 4.66, "band_gap_eV": 0.0, "states_at_fermi_level_per_eV_per_atom": 1.0, "unenhanced_sommerfeld_coefficient_mJ_per_K2_per_mol_of_atoms": 2.37, "density_g_per_cm3": 9.23, "volume_Å3_per_atom": 10.57, "magnetic_order": "ferromagnetic", "kind_of_order_is_decided_in_this_method": true, "net_moment_μB_per_formula_unit": 6.92, "dimensions_of_bonding": 3, "is_polar": false, "nearest_neighbours_Å": {"Co–Ni": 2.46, "Ni–Ni": 2.46}, "neighbours": {"Co": "12 Ni at 2.46 Å [cuboctahedron]", "Ni1": "12 Ni at 2.46 Å [cuboctahedron]", "Ni2": "2 Co at 2.46 Å and 10 Ni at 2.46 Å [cuboctahedron]"}, "lowest_mixture_of_other_formulas": [{"formula": "CoNi8", "space_group": "I4/mmm", "share_of_atoms": 0.964, "formation_energy_eV_per_atom": -0.007, "structure_is_from": "Alexandria"}, {"formula": "CoNi", "space_group": "Pmma", "share_of_atoms": 0.036, "formation_energy_eV_per_atom": -0.024, "structure_is_from": "our own calculations"}], "energy_above_that_mixture_meV_per_atom": 11}, "structure": {"cell": {"a": 6.967}, "sites": [["Co", "4a", 0, 0, 0], ["Ni", "4b", 0.5, 0.5, 0.5], ["Ni", "24d", 0, 0.25, 0.25]], "relaxed_in": "r²SCAN", "before_relaxation": {"source": "a calculated one from the Alexandria database", "space_group": "Fm-3m", "cell": {"a": 7.042}, "sites": [["Co", "4a", 0, 0, 0], ["Ni", "4b", 0.5, 0.5, 0.5], ["Ni", "24d", 0, 0.25, 0.25]]}}, "notes_on_the_results": {"notes": ["Learned potentials relaxed some other structures of this formula and put them higher, and DFT didn't calculate them. The nearest is in space group Im-3m, and is estimated to lie about 95 meV per atom higher.", "The relaxed crystal is itself among the listed phases, one from Alexandria."]}, "run_times": {"relaxation_and_ground_state": ["The learned potential PET-OMat, first guess at the structure, which DFT may not use (8 atoms): 10 s on 4 vCPUs (AMD EPYC).", "r²SCAN single point, 6 runs: from 6 s (8 atoms, 8×8×8 k-mesh, light settings) to 94 s (16 atoms, 490 k-points, spin-polarised) on 4 vCPUs (Intel Xeon), summing to 2.3 min.", "r²SCAN single point (16 atoms, 256 k-points, spin-polarised, light settings): 10 s on 16 vCPUs (AMD EPYC).", "r²SCAN relaxation, 3 runs (spin-polarised): from 12 s (8 atoms, 432 k-points, 4 steps) to 62 s (16 atoms, 256 k-points, 5 steps) on 4 vCPUs (AMD EPYC), summing to 2.1 min.", "r²SCAN single point, 4 runs (spin-polarised, light settings): from 22 s (8 atoms, 8×8×8 k-mesh) to 6.3 min (16 atoms, 256 k-points) on 4 vCPUs, summing to 12 min.", "r²SCAN single point (16 atoms, 256 k-points, spin-polarised, light settings): 88 s on one H100 GPU.", "r²SCAN single point, 2 runs (8 atoms, 8×8×8 k-mesh, spin-polarised, light settings): 41 to 76 s each on 16 vCPUs (AMD EPYC).", "r²SCAN single point, with its SCF unconverged (16 atoms, 256 k-points, spin-polarised, light settings): 4.6 min on 4 vCPUs (AMD EPYC).", "r²SCAN single point with band energies (8 atoms, 1,024 k-points, bands at 96 k-points, spin-polarised): 15 s on 4 vCPUs (AMD EPYC 9R45).", "Together these used 2.0 vCPU-hours and 88 s of an H100."]}}